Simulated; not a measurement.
{"formula": "CsNaP3", "space_group": "Fmmm", "property": "refractive index and optical absorption", "method": {"name": "r²SCAN+rVV10 by independent particles, moved to HSE06's gap, without excitons, local fields, phonons or spin–orbit coupling", "program": "dft", "known_error": "In our tests on 54 crystals with direct gaps over 1.2 eV, it missed the refractive index measured below the gap by 3% on average, while Abbe numbers were about a quarter too high, and absorption near the edge was often only half the measured."}, "notes": ["Local fields, which are strong in a molecule or a molecular ion, would lower the index most along its bonds, and can halve the birefringence.", "Coordinates of k are in the reciprocal axes of the conventional cell."], "caution": "The crystal's structure or ground state is in some doubt; see the notes after the results.", "values": {"refractive_index_at_long_wavelengths": 2.69, "electronic_permittivity": 7.26, "refractive_index_at_589_nm": 3.04, "refractive_index_at_589_nm_by_polarisation": {"along a": 2.67, "along b": 2.3, "along c": 3.97}, "birefringence_at_long_wavelengths": 0.937, "birefringence_at_589_nm": 1.664, "abbe_number": null, "onset_of_direct_absorption_at_1_per_μm_eV": 1.2, "onset_above_band_gap_eV": 0.63, "onset_of_direct_absorption_at_10_per_μm_eV": 1.87, "direct_absorption_at_589_nm_per_μm": 24, "efficiency_of_an_ideal_solar_cell_0.5_μm_thick_by_direct_absorption_percent": 11.0}, "structure": {"cell": {"a": 7.841, "b": 8.994, "c": 16.05}, "sites": [["Cs", "8f", 0.25, 0.25, 0.25], ["Na", "8h", 0, 0.2434, 0], ["P", "8i", 0, 0, 0.3701], ["P", "16n", 0.2427, 0, 0.4328]], "relaxed_in": "r²SCAN+rVV10", "starting_structure": "a calculated one from the Open Quantum Materials Database"}, "ground_state": {"method": "r²SCAN+rVV10", "program": "dft", "energy_above_hull_meV_per_atom": 61, "magnetic_order": "none"}, "notes_on_the_results": {"notes": ["Every transition is moved up by 0.27 eV, which makes the least direct gap 1.13 eV, as in HSE06. The band gap in HSE06 is 0.57 eV, and without phonons nothing is absorbed between the two.", "The transition across r²SCAN+rVV10's least direct gap, at the zone-boundary point k = (0, 1, 0), is weak: its Kane energy 2|p|²/m is 0.02 eV, as a mean over polarisations (0.00 along a, 0.06 along b and 0.00 along c). That is summed over the 2 transitions within about 0.03 eV of the lowest. The first transition at that point whose mean Kane energy is 1 eV or more lies 2.52 eV higher.", "Some polarisation reaches 1 per μm at 1.18 eV, and at 1.81 eV all of them do, a spread of 0.63 eV. By axis, it is first reached at 1.18 eV along a, 1.59 eV along b and 1.81 eV along c.", "Up to 8 eV, the mean ε₂, smoothed by 0.1 eV, has peaks of 3.2 at 1.5 eV, 7.6 at 2.2 eV and 10 at 5.5 eV.", "Light of 589 nm lies above the direct gap, so the index there is the real part of a complex one, which we haven't tested and which can change fast with the wavelength. The mean index doesn't rise from 656 nm to 486, where it is 3.32 and 1.79, so it has no Abbe number.", "Sunlight (AM1.5G) offers 63.6 mA/cm² above the band gap of 0.57 eV, of which a film 500 nm thick on a mirror, with no reflection at its front, absorbs 40.3 by direct transitions. With only the radiative loss of a perfect absorber with that gap, a film's efficiency would be 11.0%. With so indirect a gap a real film also absorbs with a phonon's help, as silicon does, and could be far more efficient.", "The onsets share the error of HSE06's gap. In our tests on 27 semiconductors to which it gave under 1 eV, HSE06 missed the measured gap by 0.2 eV on average.", "The remaining notes are on the crystal's structure and ground state.", "In r²SCAN+rVV10, a gap as narrow as this crystal's is often half the real one, or less."]}, "run_times": {"this_property": ["HSE06 single point with band energies (10 atoms, 63 k-points, bands at 6 k-points): 17 s on 16 vCPUs (Intel Xeon).", "r²SCAN+rVV10 single point with independent-particle optics (10 atoms, 128 k-points, 64-point k-mesh for the optics, 84 bands, k·p interpolation between the k-points): 83 s on 4 vCPUs (Intel Xeon).", "r²SCAN+rVV10 single point with independent-particle optics (10 atoms, 128 k-points, 1 k-point for the optics, 16 empty bands): 46 s on 4 vCPUs (Intel Xeon).", "Together these used 13 vCPU-minutes."]}}